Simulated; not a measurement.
{"what": "The passage of one Cl₂ molecule from the gas through graphene with a six-atom hole (one ring) whose 6 rim atoms each carry one H.", "series": ["Gases through graphene with a six-atom hole (one ring) whose 6 rim atoms each carry one H (the gas changes)", "Cl₂ through openings in graphene (the opening changes)", "Cl₂ through sheets with a six-atom hole (one ring) whose 6 rim atoms each carry one H (the sheet changes)"], "method": "Plane-wave PAW DFT in VASP 6.6.1, with Gaussian smearing of 0.05 eV, and a correction of the energy for the cell's dipole. Structures, and every value that names no other method, are from r²SCAN+rVV10 on a shifted 2×2 k-mesh, at its own lattice constant. Structures, paths and vibrations are on quicker settings (450 eV, coarser grids and softer datasets), and the values under energies are single points at 500 eV. At each minimum and top the next lower total moment was tried too. So was the next higher, if the free guest and the empty sheet have that much, if moments were opposed, or if the gap for turning a spin was under 1.2 eV. Where a low-lying state had two or more unpaired electrons on separate atoms, one start with those opposed was tried as well. The values of HSE06+D3(BJ), rev-vdW-DF2, RPBE+D3(0) are single points at those structures, from r²SCAN+rVV10's lowest spin state and any of another total within 0.4 eV, and not their own minima or saddles. D3 is added by the library dftd3, with no three-body term. Each value under energies includes the change that r²SCAN+rVV10 gave on a shifted 4×4 k-mesh. The periodic cell is neutral, with one guest, and the sheet free-standing, with no substrate or field. Spin is collinear, with no spin–orbit coupling. Energies are static, with no zero-point or thermal terms, except where they say so.", "search": "The learned potential PET-MAD-S 1.6 proposed the structures. It relaxed the gas from 36 random places and turns within the sheet, each at a fixed height and within 3.0 Å of the defect's middle, and from ten above it. From 0 of the lowest of those in which the gas and the sheet stayed whole, it pulled the gas out to both sides, which gave no whole way through. For its well, r²SCAN+rVV10 also relaxed the gas from just over that middle, in two turns. Minima were relaxed in r²SCAN+rVV10 with every atom free and the cell fixed. No way was tried on which the gas comes out in pieces or changes atoms with the sheet, and reactions weren't searched for, so a lower route or minimum may exist.", "lab_check": "This kind missed four of its five marks against measurements, in r²SCAN+rVV10, one of them only for want of two rates. The barriers out of bilayer silica's cage for Ar, Kr and Xe are 1% under, 11% over and 22% over those that we infer from release temperatures on Ru (Zhong et al., Adv. Funct. Mater. 29, 1806583), so their rise from Ar to Xe is 57% too steep. Ten wells on graphene are 19% deeper in all than values scaled from graphite's, and neon's twice as deep. Three wells' heights are within 4%. Of twelve measured limits on rates through perfect sheets, ten are met, and for two we have no rate. We found no measured barrier for a known vacancy, boundary or hole, so those are unchecked.", "known_errors": "The search can miss a lower path or minimum. Eight random cases were searched again, harder and from another seed: seven gave the same within 2 meV, and one a top 16% higher. In cells 1.8 times as large, three cases on graphene and h-BN had tops and wells within 7%. The other functionals are at the main one's lattice constant, so part of their spread is strain. In graphene and h-BN, RPBE gains about 0.8 eV for each Å by which the sheet's bonds lengthen in all, which can be most of a low barrier, and rev-vdW-DF2 a third of that. On the chalcogenides that turns the relaxations' noise into up to 0.01 eV, or all of helium's well. ", "definitions": "Energies count from the free, relaxed gas and the empty sheet, unless they say otherwise. The path runs from above the sheet to below it. A height is that of the gas's centre of mass over the sheet's middle plane, as that lies about the opening. A well is a minimum in which the gas is whole, and none of its atoms lies within 1.2 times their covalent radii's sum of one of the sheet's. A minimum that fails that test counts as bonded, but for a noble gas's. The energy that is simply called the well's is that of the lowest before the path's first hump, or where the faces are alike, of any deeper one after its last, whose mirror image would come first. One within the opening is any between the first and last humps, and can lie outside the sheet. The contacts are the shortest, and the tightest for the atoms' covalent radii, and needn't be whole shells. An element's widening is the mean move, away from the gas and within the sheet's plane, of its atom that is nearest to the gas and any up to 0.3 Å further. A tilt is the angle of the molecule's axis from the upward normal.", "empty_sheet": {"cell": "C66H6", "lattice_constant_A": 2.456, "faces_are_alike": true, "widest_straight_channel_radius_to_the_nuclei_A": 1.81, "buckling_A": 0.01, "cell_moment_muB": 0, "about": "It was relaxed from the lowest form that an earlier search, in our DFT code, had found from starts near the plain cut. One whose atoms have hopped to other sites could be lower.", "largest_move_as_the_opening_relaxed_A": 0.12}, "free_gas": {"bonds_A": ["Cl–Cl 1.980"], "moment_muB": 0}, "outcome": "There is no barrier to give, as the learned potential found no way on which the gas came through whole and left the sheet's atoms in their places. DFT didn't test that. The search met a minimum in which the gas has broken, 0.69 eV under the free gas in r²SCAN+rVV10, which includes any change in the sheet's own form. In it, Cl has no bond to the sheet. The barrier to that wasn't calculated.", "energies": {"well_over_the_free_gas_eV": {"r²SCAN+rVV10": -0.31, "HSE06+D3(BJ)": -0.24, "rev-vdW-DF2": -0.3, "RPBE+D3(0)": -0.31}, "bonded_minimum_over_the_free_gas_eV": {"HSE06+D3(BJ)": -0.42, "rev-vdW-DF2": -0.62, "RPBE+D3(0)": -0.66}}, "well": {"height_A": 2.74, "from_the_axis_A": 0.2, "tilt_degrees": 56, "own_bonds_A": ["Cl–Cl 2.012"], "closest_contacts_A": ["Cl to C 3.03", "Cl to H 2.68", "Cl to H 2.86", "Cl to H 2.87", "Cl to C 3.43"], "bader_charge_e": -0.06, "largest_move_of_a_sheet_atom_A": 0.4, "cell_moment_muB": 0}, "bonded_minimum": {"own_bonds_A": ["Cl–Cl broken"], "closest_contacts_A": ["Cl to C 1.85"], "bader_charge_e": -0.97, "largest_move_of_a_sheet_atom_A": 0.37, "cell_moment_muB": 0}, "structures": {"about": "Cartesian positions in Å, from r²SCAN+rVV10, of the guest and then of 24 of the sheet's atoms about its way.", "cell": [[14.737, 0.0, 0.0], [-7.368, 12.762, 0.0], [0.0, 0.0, 14.0]], "empty": ["C -1.22 3.56 0.00", "C 0.00 2.89 0.00", "C 2.47 -2.83 0.00", "C 2.50 -1.45 0.00", "C 2.50 1.45 0.00", "C 3.69 0.72 0.00", "C 1.22 3.56 0.00", "C 2.47 2.83 0.00", "C 3.69 -0.72 0.00", "C -3.69 0.72 0.00", "C -2.47 -2.83 0.00", "C -1.22 -3.56 0.00", "C -3.69 -0.72 0.00", "C -2.50 -1.45 0.00", "C -2.50 1.45 0.00", "C -2.47 2.83 0.00", "C 0.00 -2.89 0.00", "C 1.22 -3.56 0.00", "H -1.57 -0.91 0.00", "H -1.57 0.91 0.00", "H 0.00 1.81 0.00", "H 1.57 0.91 0.00", "H 1.57 -0.91 0.00", "H 0.00 -1.81 0.00"], "well": ["Cl -0.02 1.03 2.16", "Cl -0.10 -0.64 3.27", "C -1.22 3.55 -0.16", "C 0.00 2.89 -0.23", "C 2.47 -2.83 0.12", "C 2.50 -1.44 0.09", "C 2.51 1.44 -0.15", "C 3.69 0.72 -0.06", "C 1.22 3.55 -0.15", "C 2.47 2.83 -0.14", "C 3.69 -0.72 0.01", "C -3.69 0.72 -0.07", "C -2.47 -2.83 0.11", "C -1.22 -3.55 0.15", "C -3.69 -0.72 0.00", "C -2.50 -1.44 0.08", "C -2.51 1.44 -0.17", "C -2.47 2.83 -0.15", "C 0.00 -2.89 0.19", "C 1.22 -3.55 0.15", "H -1.57 -0.90 0.13", "H -1.58 0.90 -0.23", "H 0.00 1.83 -0.40", "H 1.58 0.90 -0.22", "H 1.57 -0.90 0.14", "H 0.00 -1.82 0.25"], "bonded_minimum": ["Cl -1.78 -1.03 -2.05", "Cl -0.25 -0.16 1.74", "C -1.21 3.55 0.02", "C 0.00 2.88 0.09", "C 2.47 -2.83 0.02", "C 2.49 -1.44 0.09", "C 2.49 1.44 0.18", "C 3.68 0.72 0.13", "C 1.22 3.55 0.10", "C 2.47 2.83 0.13", "C 3.68 -0.72 0.10", "C -3.70 0.72 -0.13", "C -2.45 -2.87 -0.21", "C -1.22 -3.57 -0.13", "C -3.71 -0.69 -0.21", "C -2.42 -1.40 -0.36", "C -2.50 1.45 -0.12", "C -2.47 2.83 -0.03", "C 0.01 -2.89 -0.12", "C 1.22 -3.55 -0.03", "H -1.67 -0.96 0.34", "H -1.57 0.90 -0.16", "H -0.01 1.81 0.19", "H 1.56 0.90 0.28", "H 1.56 -0.91 0.18", "H 0.00 -1.81 -0.17"]}, "run_times": ["r²SCAN+rVV10 relaxations of the perfect sheet's unit in VASP, at eight lattice constants (2 atoms): 292 s on 8 vCPUs (AMD EPYC).", "r²SCAN+rVV10 relaxation in VASP, with any trials of other spin states, 7 runs (72 to 74 atoms): 612 to 2,905 s each on 16 vCPUs (AMD EPYC, Intel Xeon).", "r²SCAN+rVV10 relaxation in VASP, with any trials of other spin states (2 atoms): 203 s on 8 vCPUs (Intel Xeon).", "a search for resting places and paths, by the learned potential PET-MAD-S 1.6, 2 runs (74 atoms): 260 to 352 s each on 8 vCPUs (AMD EPYC).", "single points in VASP, with any trials of other spin states, by r²SCAN+rVV10, rev-vdW-DF2, RPBE+D3(0), 3 runs (72 to 74 atoms): 2,180 to 8,130 s each on 16 vCPUs (AMD EPYC).", "single points in VASP, with any trials of other spin states, by r²SCAN+rVV10, HSE06+D3(BJ), 3 runs (72 to 74 atoms): 1,112 to 2,580 s each on 32 vCPUs (AMD EPYC, Intel Xeon).", "the guest's vibrations by finite differences, in r²SCAN+rVV10, in VASP (2 atoms): 453 s on 8 vCPUs (AMD EPYC).", "single points in VASP, with any trials of other spin states, by r²SCAN+rVV10, rev-vdW-DF2, RPBE+D3(0) (2 atoms): 192 s on 8 vCPUs (AMD EPYC).", "single points in VASP, with any trials of other spin states, by r²SCAN+rVV10, HSE06+D3(BJ) (2 atoms): 138 s on 8 vCPUs (AMD EPYC).", "single points in VASP, with any trials of other spin states, by r²SCAN+rVV10 (2 atoms): 56 s on 8 vCPUs (AMD EPYC)."]}